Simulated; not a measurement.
{"material": "amorphous Mg₀.₉Er₀.₁O₁.₀₅ on Si", "family": "amorphous insulators on silicon, germanium and other cubic channels", "design": {"channel": "Si", "host": "Mg", "guest": "Er", "share": 0.1, "nitrogen": 0}, "what": "one cell of amorphous Mg₀.₉Er₀.₁O₁.₀₅", "formula": "Er6Mg56O65", "method": "Quenched from the melt with the learned potential PET-MAD, which also gave the vibrations, and relaxed with its cell in r²SCAN (our DFT code). The gap with vibrations is from one snapshot, so its difference from the gap at rest is noisy. A gap is at Γ. It passes over one filled level for every 20 anions, and up to as many empty ones that are spread over fewer than ten atoms. The optical permittivity is from r²SCAN in VASP.", "check_against_measurements": {"summary": "This method failed its check, against internal photoemission from one group on 12 channels and photoemission from seven groups on silicon. Between channels, a change in the insulator's conduction edge over the channel's valence edge was 0.68 eV off (root mean square), where 0.5 was allowed and predicting no change gives 0.70. A change of insulator was 0.69 eV off for electrons, against 0.64, and 0.87 for holes, against 0.92. Without silica, both were about twice as far off as predicting no change. Against internal photoemission, the conduction edges of insulators other than silica lay 0.5 eV too low on silicon, on average, and 0.5 eV too high on germanium. Barriers for holes were 0.7 eV too high on average, and Al₂O₃'s and HfO₂'s on silicon 0.9 to 2.3 eV too high. Nine of the alloy channels weren't compared, SiGe among them. The channel's gap, which the barrier for electrons subtracts, is unchecked, as are the density, the permittivity and the bonds.", "properties": {}}, "known_limit": "Where our DFT code holds a lanthanide's 4f shell in the core, it uses pslibrary's PAW files with an added f projector. That projector was set by agreement with VASP, so a repeat in VASP isn't wholly independent.", "caveats": ["The learned potential treated Er as Y. DFT has Er with its 4f shell in the core, so the edges leave out any 4f levels.", "By our own rule, a cell is partly crystallised if its cations' strongest Bragg peak is over half a perfect crystal's. Glassy ones have 0.15 to 0.4 of it, and some lie between.", "The hybrid's gaps of these glasses can miss those of real films by about 2 eV either way. Silica's is 9.9 eV against a measured 8.9 (Afanas'ev and Stesmans, 2000)."], "quench_ps": 14.1, "partly_crystallised": false, "density_g_cm3": 3.775, "optical_permittivity_zz": 3.039, "gap_ev": {"r2scan": 3.532, "hse06": 4.475, "dielectric_dependent_pbe0": 5.949, "dielectric_dependent_pbe0_with_vibrations": 5.826}, "cations": {"Er": {"anions_around": 6.667, "median_bond_angstrom": 2.28}, "Mg": {"anions_around": 4.571, "median_bond_angstrom": 2.022}}, "largest_force_left_ev_angstrom": 0.033, "structure_from_learned_potential": {"lattice_angstrom": [[11.499, 0.0, 0.0], [0.0, 11.499, 0.0], [0.0, 0.0, 11.499]], "sites_fractional": [["Mg", 0.2915, 0.2165, 0.2974], ["Mg", 0.1259, 0.0566, 0.3588], ["Mg", 0.9821, 0.3093, 0.6981], ["O", 0.117, 0.7993, 0.8314], ["O", 0.0593, 0.9724, 0.4832], ["O", 0.5974, 0.7936, 0.9174], ["Er", 0.3298, 0.5847, 0.9288], ["O", 0.8868, 0.3076, 0.3455], ["O", 0.2209, 0.5458, 0.7549], ["O", 0.3403, 0.2496, 0.8724], ["Mg", 0.5011, 0.3342, 0.7968], ["Mg", 0.5576, 0.1696, 0.9679], ["O", 0.7721, 0.6136, 0.5254], ["O", 0.8311, 0.1511, 0.8173], ["Mg", 0.354, 0.936, 0.4462], ["Mg", 0.5391, 0.3424, 0.533], ["Mg", 0.0825, 0.7058, 0.9696], ["O", 0.4607, 0.0343, 0.5442], ["Mg", 0.5881, 0.5133, 0.9606], ["O", 0.864, 0.8517, 0.8613], ["Mg", 0.079, 0.4833, 0.8139], ["Mg", 0.1421, 0.5156, 0.5729], ["O", 0.7162, 0.8887, 0.1811], ["Mg", 0.0244, 0.6771, 0.2678], ["O", 0.4003, 0.3361, 0.6462], ["O", 0.4143, 0.1408, 0.0671], ["O", 0.0815, 0.9857, 0.2123], ["Mg", 0.6199, 0.9711, 0.5582], ["Mg", 0.802, 0.0093, 0.917], ["O", 0.2681, 0.6187, 0.5405], ["O", 0.4833, 0.5235, 0.8234], ["Mg", 0.6824, 0.5226, 0.6497], ["O", 0.5015, 0.4975, 0.4658], ["Mg", 0.8904, 0.9383, 0.4495], ["O", 0.3213, 0.3447, 0.1969], ["Mg", 0.3402, 0.3099, 0.0322], ["O", 0.747, 0.5893, 0.0172], ["O", 0.9329, 0.2103, 0.5751], ["O", 0.3821, 0.9765, 0.8165], ["O", 0.0329, 0.0024, 0.7422], ["O", 0.6405, 0.0214, 0.9788], ["Mg", 0.2179, 0.2782, 0.7583], ["Mg", 0.8485, 0.5051, 0.8655], ["O", 0.1962, 0.9856, 0.9901], ["Mg", 0.755, 0.7302, 0.9128], ["Mg", 0.0937, 0.8062, 0.4757], ["Mg", 0.2048, 0.7163, 0.688], ["Mg", 0.5823, 0.8552, 0.3126], ["O", 0.5513, 0.1495, 0.7914], ["Er", 0.3994, 0.532, 0.6426], ["Er", 0.2254, 0.862, 0.1711], ["Mg", 0.7806, 0.7031, 0.374], ["O", 0.5857, 0.3386, 0.9564], ["O", 0.2257, 0.4483, 0.0095], ["Mg", 0.9266, 0.5735, 0.5762], ["Mg", 0.1508, 0.0126, 0.6246], ["O", 0.6375, 0.423, 0.1981], ["O", 0.0333, 0.2381, 0.0993], ["Er", 0.9088, 0.9007, 0.183], ["O", 0.9342, 0.4723, 0.715], ["O", 0.1683, 0.7591, 0.3236], ["Mg", 0.0541, 0.3972, 0.0321], ["Mg", 0.2756, 0.8515, 0.8898], ["O", 0.246, 0.7352, 0.025], ["O", 0.0194, 0.49, 0.4573], ["O", 0.2508, 0.1428, 0.6528], ["Mg", 0.7218, 0.3181, 0.2935], ["Mg", 0.8898, 0.0643, 0.6699], ["O", 0.9961, 0.7484, 0.1104], ["Mg", 0.0386, 0.9452, 0.8975], ["Mg", 0.4324, 0.0287, 0.1916], ["O", 0.7494, 0.2074, 0.1616], ["O", 0.2988, 0.0306, 0.3026], ["O", 0.1568, 0.2193, 0.3959], ["Mg", 0.0312, 0.3061, 0.4704], ["Mg", 0.0901, 0.085, 0.0794], ["O", 0.6401, 0.3614, 0.6757], ["Mg", 0.7199, 0.339, 0.0604], ["O", 0.74, 0.622, 0.7801], ["Mg", 0.9805, 0.8315, 0.7191], ["Mg", 0.8028, 0.1887, 0.4681], ["O", 0.8666, 0.3771, 0.987], ["Mg", 0.6973, 0.2028, 0.7189], ["Mg", 0.4012, 0.8729, 0.6735], ["Mg", 0.9138, 0.1953, 0.2178], ["O", 0.4072, 0.2699, 0.4108], ["Mg", 0.5582, 0.962, 0.8375], ["O", 0.0435, 0.7012, 0.6094], ["Mg", 0.6902, 0.5812, 0.1801], ["Er", 0.7304, 0.768, 0.6399], ["O", 0.729, 0.0929, 0.589], ["Mg", 0.5951, 0.8772, 0.0608], ["O", 0.6047, 0.678, 0.2856], ["Mg", 0.9118, 0.583, 0.0887], ["O", 0.8467, 0.5905, 0.2534], ["O", 0.8545, 0.0569, 0.323], ["O", 0.2539, 0.8713, 0.5811], ["O", 0.6453, 0.2559, 0.425], ["Mg", 0.5181, 0.1417, 0.4184], ["Mg", 0.4519, 0.6887, 0.1858], ["O", 0.1401, 0.3508, 0.6131], ["Mg", 0.2255, 0.4879, 0.1794], ["O", 0.9272, 0.7973, 0.3551], ["O", 0.9401, 0.0288, 0.0173], ["O", 0.0003, 0.5624, 0.9409], ["O", 0.5556, 0.6487, 0.6284], ["Mg", 0.3025, 0.6808, 0.3927], ["O", 0.361, 0.738, 0.7804], ["O", 0.3423, 0.5804, 0.2648], ["O", 0.4734, 0.5794, 0.0612], ["Er", 0.4645, 0.4328, 0.29], ["O", 0.5589, 0.0306, 0.302], ["O", 0.0539, 0.5097, 0.186], ["Mg", 0.273, 0.2635, 0.5332], ["Mg", 0.4111, 0.1205, 0.6961], ["Mg", 0.7061, 0.0582, 0.2271], ["O", 0.8626, 0.8938, 0.611], ["O", 0.5766, 0.8744, 0.6932], ["Mg", 0.9342, 0.2242, 0.9382], ["Mg", 0.5318, 0.7024, 0.7904], ["O", 0.4428, 0.8612, 0.1506], ["Mg", 0.3228, 0.0886, 0.9302], ["Mg", 0.5503, 0.6688, 0.4561], ["O", 0.4326, 0.7913, 0.3993], ["Mg", 0.9446, 0.4617, 0.3108], ["O", 0.6768, 0.8326, 0.4591], ["O", 0.0665, 0.3098, 0.8496]]}, "structure_after_r2scan": {"lattice_angstrom": [[11.617, -0.231, 0.054], [-0.231, 11.325, 0.089], [0.054, 0.089, 11.389]], "sites_fractional": [["Mg", 0.2975, 0.2226, 0.2863], ["Mg", 0.132, 0.0624, 0.3538], ["Mg", 0.9963, 0.3062, 0.6948], ["O", 0.1265, 0.7973, 0.8445], ["O", 0.0666, 0.9847, 0.4854], ["O", 0.5835, 0.7265, 0.9472], ["Er", 0.3235, 0.5796, 0.913], ["O", 0.8644, 0.307, 0.3367], ["O", 0.2198, 0.5355, 0.7537], ["O", 0.3469, 0.2745, 0.884], ["Mg", 0.5082, 0.3377, 0.7987], ["Mg", 0.6026, 0.1695, 0.9872], ["O", 0.7801, 0.6176, 0.5384], ["O", 0.8291, 0.1433, 0.814], ["Mg", 0.3455, 0.9347, 0.448], ["Mg", 0.5367, 0.3436, 0.5242], ["Mg", 0.1033, 0.6867, 0.9844], ["O", 0.4586, 0.0307, 0.5502], ["Mg", 0.5775, 0.5348, 0.9594], ["O", 0.8298, 0.8348, 0.8332], ["Mg", 0.0786, 0.4853, 0.8372], ["Mg", 0.1376, 0.518, 0.5835], ["O", 0.7225, 0.8719, 0.1708], ["Mg", 0.037, 0.6773, 0.2821], ["O", 0.4046, 0.3303, 0.6441], ["O", 0.4486, 0.1461, 0.0684], ["O", 0.0846, 0.9889, 0.2112], ["Mg", 0.6162, 0.9598, 0.5429], ["Mg", 0.8109, 0.9906, 0.9068], ["O", 0.2693, 0.6182, 0.5439], ["O", 0.4757, 0.5208, 0.8167], ["Mg", 0.6766, 0.5237, 0.6488], ["O", 0.4928, 0.501, 0.4634], ["Mg", 0.9043, 0.9497, 0.4448], ["O", 0.3203, 0.3502, 0.179], ["Mg", 0.4166, 0.3283, 0.0366], ["O", 0.7426, 0.5696, 0.0352], ["O", 0.934, 0.2116, 0.57], ["O", 0.3878, 0.986, 0.8183], ["O", 0.0282, 0.9961, 0.746], ["O", 0.6486, 0.0014, 0.9649], ["Mg", 0.2269, 0.2906, 0.7624], ["Mg", 0.8489, 0.4969, 0.8571], ["O", 0.2103, 0.9975, 0.9965], ["Mg", 0.7524, 0.7063, 0.9198], ["Mg", 0.0947, 0.8149, 0.4845], ["Mg", 0.2086, 0.719, 0.6894], ["Mg", 0.5638, 0.8399, 0.302], ["O", 0.5549, 0.1611, 0.7951], ["Er", 0.3986, 0.5274, 0.6361], ["Er", 0.221, 0.8682, 0.1729], ["Mg", 0.7981, 0.715, 0.3952], ["O", 0.5858, 0.3487, 0.9621], ["O", 0.1712, 0.5006, 0.9966], ["Mg", 0.929, 0.5733, 0.585], ["Mg", 0.151, 0.0157, 0.6313], ["O", 0.628, 0.4239, 0.2074], ["O", 0.0184, 0.2344, 0.0987], ["Er", 0.917, 0.8971, 0.1822], ["O", 0.9493, 0.4675, 0.718], ["O", 0.1762, 0.7739, 0.3353], ["Mg", 0.029, 0.3987, 0.0479], ["Mg", 0.2888, 0.8552, 0.8964], ["O", 0.2726, 0.7363, 0.0325], ["O", 0.0151, 0.4942, 0.4582], ["O", 0.2521, 0.1469, 0.6599], ["Mg", 0.6978, 0.3, 0.2862], ["Mg", 0.8895, 0.0576, 0.6669], ["O", 0.0256, 0.7546, 0.1224], ["Mg", 0.0688, 0.9491, 0.8995], ["Mg", 0.442, 0.0275, 0.1905], ["O", 0.7288, 0.2013, 0.143], ["O", 0.3037, 0.0322, 0.2987], ["O", 0.1621, 0.2269, 0.3852], ["Mg", 0.0405, 0.3093, 0.4651], ["Mg", 0.0924, 0.0922, 0.0781], ["O", 0.6427, 0.359, 0.6667], ["Mg", 0.7208, 0.3738, 0.0611], ["O", 0.7366, 0.6054, 0.7853], ["Mg", 0.9791, 0.8233, 0.7277], ["Mg", 0.7968, 0.1991, 0.4737], ["O", 0.8671, 0.3699, 0.9791], ["Mg", 0.7008, 0.2021, 0.7125], ["Mg", 0.4014, 0.883, 0.6719], ["Mg", 0.8965, 0.1977, 0.2106], ["O", 0.4089, 0.2709, 0.4031], ["Mg", 0.5598, 0.9908, 0.8224], ["O", 0.0482, 0.7007, 0.6174], ["Mg", 0.6851, 0.5877, 0.1968], ["Er", 0.734, 0.77, 0.6556], ["O", 0.7309, 0.0809, 0.5883], ["Mg", 0.5966, 0.8596, 0.0529], ["O", 0.5569, 0.6607, 0.2672], ["Mg", 0.9086, 0.5976, 0.0975], ["O", 0.8389, 0.6059, 0.2646], ["O", 0.8569, 0.049, 0.3051], ["O", 0.2485, 0.8752, 0.5892], ["O", 0.6405, 0.2462, 0.4325], ["Mg", 0.5101, 0.1372, 0.4154], ["Mg", 0.4192, 0.6828, 0.1446], ["O", 0.1467, 0.349, 0.6035], ["Mg", 0.2159, 0.4859, 0.1656], ["O", 0.9415, 0.8044, 0.3593], ["O", 0.9493, 0.0098, 0.009], ["O", 0.9715, 0.588, 0.9368], ["O", 0.5574, 0.6468, 0.6293], ["Mg", 0.3039, 0.6839, 0.394], ["O", 0.36, 0.7407, 0.7817], ["O", 0.3176, 0.5871, 0.259], ["O", 0.4375, 0.5285, 0.06], ["Er", 0.4546, 0.4604, 0.2802], ["O", 0.5639, 0.0218, 0.3068], ["O", 0.0361, 0.5072, 0.1926], ["Mg", 0.2741, 0.264, 0.5279], ["Mg", 0.413, 0.1353, 0.692], ["Mg", 0.7073, 0.0401, 0.2208], ["O", 0.8714, 0.8846, 0.6005], ["O", 0.5787, 0.8721, 0.7019], ["Mg", 0.9332, 0.2195, 0.9315], ["Mg", 0.5252, 0.7062, 0.7866], ["O", 0.448, 0.861, 0.1504], ["Mg", 0.3432, 0.1071, 0.9372], ["Mg", 0.5484, 0.6739, 0.4582], ["O", 0.4327, 0.7973, 0.4188], ["Mg", 0.9225, 0.4673, 0.3212], ["O", 0.6714, 0.8172, 0.4525], ["O", 0.0709, 0.3016, 0.8488]]}, "run_times": ["r²SCAN and HSE06 on the channel's crystal in our DFT code (8 atoms): 26 s on 16 vCPUs (Intel Xeon).", "melt, quench and vibrations of the glass with PET-MAD, 6 runs (127 atoms): 2,416 to 4,914 s each on 4 vCPUs (AMD EPYC).", "r²SCAN relaxation of the glass in our DFT code, 6 runs (127 atoms): 171 to 500 s each on 16 vCPUs (AMD EPYC, Intel Xeon).", "levels of the glass in our DFT code, once with HSE06 and twice with dielectric-dependent PBE0, 6 runs (127 atoms): 329 to 1,251 s each on 16 vCPUs (AMD EPYC, Intel Xeon).", "melt and quench of the insulator on the channel with PET-MAD, 10 runs (235 atoms): 672 to 1,534 s each on 16 vCPUs (AMD EPYC, Intel Xeon).", "r²SCAN relaxation of the stack in our DFT code, 10 runs (235 atoms): 161 to 289 s each on 16 vCPUs (AMD EPYC, Intel Xeon)."]}